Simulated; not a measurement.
{"formula": "SrAgAsO4", "space_group": "Cmcm", "property": "point defect", "of": {"defect": "As vacancy"}, "method": {"name": "r²SCAN supercell at one k-point, searched from several starting structures in PBEsol, corrected for its size, and set against HSE06's band edges", "program": "VASP 6.6.1, with our DFT code for the band edges and the permittivity, and pydefect 0.10.1 for the correction"}, "notes": ["Charges from +1 to −5 were calculated, in a supercell of 84 atoms whose images lie 9.7 Å apart. There, at one mean-value k-point, away from Γ, VASP relaxed 18 defect structures with PBEsol, and then, with r²SCAN, the best at each charge that the defect held. A relaxation stops, often at its first step in the second functional, once it is predicted to gain under 4 meV more in the first or 8 meV in the second, and that gain is counted. One that runs out of steps may have up to 50 meV left. The size correction (after Kumagai and Oba) uses a static permittivity of 7.4 to 13.7 by axis.", "The remaining notes are on the crystal's structure and ground state.", "r²SCAN puts Cu's and Ag's filled d levels too high, so such a compound's gap is typically 0.8 to 1.5 eV too narrow, and can close."], "caution": "Some of these results are doubtful; see the notes after them.", "structure": {"cell": {"a": 6.1, "b": 9.677, "c": 7.206}, "sites": [["Ag", "4c", 0, 0.3146, 0.25], ["Sr", "4a", 0, 0, 0], ["As", "4c", 0, 0.647, 0.25], ["O", "8f", 0, 0.2521, 0.5593], ["O", "8g", 0.2231, 0.541, 0.25]], "relaxed_in": "r²SCAN", "starting_structure": "a calculated one, made by putting other elements into a structure from the Materials Project or the Crystallography Open Database and relaxing it with the learned potential PET-OMat"}, "values": {"stable_charges": null, "transition_levels": null, "formation_energy_with_fermi_level_at_valence_band_top_eV": null, "formation_energy_with_fermi_level_in_mid_gap_eV": null}, "ground_state": {"method": "r²SCAN", "program": "our DFT code", "energy_above_hull_meV_per_atom": 37, "magnetic_order": "none"}, "notes_on_the_results": {"notes": ["The band edges are HSE06's, by our DFT code, 3.1 eV apart. Aligned by the mean electrostatic potential, HSE06's valence-band top lies 0.83 eV below r²SCAN's, and its conduction-band bottom 0.41 eV above r²SCAN's, whose gap is 1.88 eV with the supercell's settings. Unless it is said below, a deep level stays put while those edges move, so its depth changes by that edge's shift.", "The defect's levels aren't settled, since at a charge of 0, −1, −3 and −4 the whole cell rearranged. Started from the same rearrangement, the perfect supercell gains nothing that matters in PBEsol, so the rearrangement is the defect's own, and reaches too far for this cell.", "The study goes on without counting those runs of the defect, so none of the numbers below is settled. That leaves no calculated state at a charge of 0, −1, −3 and −4, though one there may be stable. It may lie far lower, so any formation energy below may be far too high, and any charge beyond those that were calculated is a guess. As the Fermi level rises through the gap, the defect's charge goes from +1 to −5. (+1/−5) isn't settled: at a charge of 0, a state that holds its electron may be missing. The charge of +1 may not be stable at all, since the state at a charge of −4 may lie lower. The charge of −5 may not be stable at all, since the state at a charge of 0 may lie lower.", "At a charge of −5, one Ag atom nearby moves 1.8 Å towards the site, and then has 3 O at 2.29 to 2.31 Å, while 2 other Ag atoms move 1.5 to 1.7 Å towards the site. At a charge of +1, one O atom nearby moves 1.8 Å, into the empty site, and then has 3 O at 1.43 to 1.49 Å.", "Formation energy, not settled: 6.72 eV with the Fermi level in mid-gap (5.15 eV at the valence-band top and 3.47 eV at the conduction-band bottom), with a chemical potential, counted from the element at 0 K, of −2.89 eV for As, in equilibrium with elemental Ag, solid Sr₃(AsO₄)₂ from the Materials Project, solid Ag₃AsO₄ (structure by analogy) and solid SrAs₂O₆ from the Materials Project. By these energies the crystal can't form from O₂ at 1000 K and 1 bar (−1.10 eV for O), so, of the growths that its competing phases allow, the one that needs the least of that gas is taken, whether or not it is the best. These energies put the crystal 37 meV per atom above its competing phases of other formulas, so it is taken as level with them, which narrows the chemical potentials' range or fixes them.", "At a charge of 0, −1, −3 and −4 at least one starting structure didn't settle, or rearranged the whole cell, and is left out. At a charge of −3 or above, the vacancy's holes can bond the anions around it in many ways. So further starting structures brought those anions together, or moved one towards the empty site. The most promising new structures, if any, were also relaxed in r²SCAN, and count where it finds them clearly lower. A still lower one isn't ruled out. At a charge of −5 the correction for the cell's size is 4.4 eV. It takes the charge as a point, and hasn't been tested here at so high a charge, so what rests on that state is less sure than usual. Not every starting structure settled in the search for a distortion that traps an electron at a charge of +1, so a lower state at a charge of 0 may have been missed.", "These further numbers aren't settled. States at a charge of 0, −1, −3 and −4 aren't counted, since the whole cell rearranged. If they are counted, then by r²SCAN's own states, at +1, 0, −1, −3, −4 and −5, (+1/0) lies 0.48 eV above the valence-band top, (0/−1) lies 1.33 eV below the conduction-band bottom, (−1/−3) lies 1.23 eV below the conduction-band bottom, (−3/−4) lies 0.13 eV below the conduction-band bottom and (−4/−5) lies 1.75 eV inside the conduction band. The formation energy in mid-gap is then 5.63 eV, under the conditions of growth that favour the defect most. At a charge of 0 the search for a trapped electron found one that is bound by 1.68 eV, but its level reached the gap's other edge, where this method can't follow it. The distortion that traps the electron costs 0.82 eV, so that its light would peak at 0.62 eV.", "At a charge of +1 it has in effect become O on As's site beside a vacancy of O. No barrier to that change was calculated, so a plain vacancy may persist, with other levels. Only the nearest neighbours are listed, so longer bonds may be left out."], "on_the_method": {"known_error": "This sort of defect wasn't checked systematically, but donors' levels deeper than 0.1 eV were 0.4 eV from measured ones on average, and anion vacancies' 0.6 eV; formation energies were 0.5 eV off for Schottky and Frenkel pairs, nearly all in halides, and a like calculation of neutral oxygen vacancies was 0.8 eV off."}}, "run_times": {"this_property": ["Our DFT code, r²SCAN single point (14 atoms, 48 k-points): 7 s on 4 vCPUs (Intel Xeon).", "Our DFT code, HSE06 single point with band energies (14 atoms, 48 k-points, bands at 3 k-points): 52 s on 16 vCPUs (AMD EPYC).", "Our DFT code, r²SCAN single point with band energies (14 atoms, 90 k-points, bands at 4 k-points): 12 s on 4 vCPUs (Intel Xeon).", "Our DFT code, r²SCAN DFPT Γ-point phonons, permittivity and Born charges with their ground state (14 atoms, 72 k-points, further k-points of its own for the field's response): 6.0 min on 4 vCPUs (AMD EPYC 7R43).", "pydefect, finite-size charge corrections, 26 runs: 2 to 5 s each on 4 vCPUs, summing to 75 s.", "Its runs, timed or not, include those on the perfect crystal, and any on an element, but not those behind its hull of competing phases."]}}